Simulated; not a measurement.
{"material": "amorphous Ta₀.₈Hf₀.₂O₂.₄ on monolayer WSe₂", "family": "amorphous insulators on monolayer channels", "design": {"channel": "WSe2", "host": "Ta", "guest": "Hf", "share": 0.2, "nitrogen": 0}, "what": "one periodic stack of amorphous Ta₀.₈Hf₀.₂O₂.₄ and monolayer WSe₂, with two interfaces", "formula": "Hf7Ta28W12H8O88Se24", "method": "A stack is periodic, with one perfect trigonal prismatic sheet of 12 formula units between the two faces of a film of the insulator. The film was melted and quenched alone by the learned potential PET-MAD, with every mass set to 25 u, and four hydrogens on each face, which extra anions balance (two H₂O in an oxide). Restraints kept it within 21 Å, the anions apart, and each hydrogen on an anion near its face. That potential, with D3's dispersion, laid the sheet on the film and set the stack's height. Then r²SCAN+rVV10 relaxed its atoms for up to about eight steps at Γ, and r²SCAN at one other k-point lined up the sheet and the film's middle by the potentials at their atoms. The insulator's edges are medians over 6 cells of the glass alone, which PET-MAD quenched and r²SCAN relaxed. They are from PBE0 with 1/ε∞ of exact exchange, in one snapshot of PET-MAD's zero-point and 300 K vibrations. The sheet is cut from the 2H crystal, as r²SCAN+rVV10 relaxes that. Its edges are the free sheet's in HSE06, each moved as spin–orbit coupling moves r²SCAN's. The code is our DFT code, but for the crystal, the spin–orbit shifts and the glass's ε∞, which are VASP's.", "check_against_measurements": {"summary": "This method failed its check, against 20 barriers for holes by photoemission on MoS₂ and WS₂ of one or more layers. A change of insulator was 1.31 eV off (root mean square), where 0.5 was allowed and predicting no change gives 1.28. The values were 1.0 eV off, and the worst, one each of TiO₂ and ZnO, 2.5 eV. Three changes of channel on silica were 0.95 eV off, against 0.57. Six conduction edges by internal photoemission were from 0.4 eV too low to 1.4 eV too high. These figures are from before hydrogen was tethered to the anions in the melt. The channel's gap, which the barrier for electrons subtracts, is unchecked, as are the density, the permittivity and the bonds.", "properties": {}}, "caveats": ["The barriers rest on the dipoles of the film's faces, which the potential and the assumed amount of hydrogen set, and the standard errors leave that out. The potential feels no long-range field, and nothing keeps a film unpolarised. So a stack's barriers are for the film's middle, between faces whose own can differ by 2 eV. An insulator that is grown on a sheet may meet it quite differently, and its screening of the sheet's gap isn't included.", "A stack has a gap if r²SCAN gives it over 0.3 eV at its one k-point. The others are averaged in, and the mean is unsound if they are the majority.", "By our own rule, a cell is partly crystallised if its cations' strongest Bragg peak is over half a perfect crystal's. Glassy ones have 0.15 to 0.4 of it, and some lie between.", "The hybrid's gaps of these glasses can miss those of real films by about 2 eV either way. Silica's is 9.9 eV against a measured 8.9 (Afanas'ev and Stesmans, 2000).", "The quick quench leaves defects in some films, such as molecules of water, or silicon with under four anions."], "this_stack": {"electron_barrier_ev": 0.298, "hole_barrier_ev": 3.693, "r2scan_gap_at_one_k_point_ev": 1.664}, "mean_of_all_stacks": {"electron_barrier_ev": 0.631, "hole_barrier_ev": 3.361, "percent_with_a_gap": 100.0}, "partly_crystallised": false, "strongest_bragg_peak_of_the_cations": 0.253, "closest_pair_across_without_hydrogen": {"atoms": "Se–O", "angstrom": 2.91}, "hydrogens_on_no_anion": 0, "quench_ps": 14.1, "structure_from_learned_potential": {"lattice_angstrom": [[11.424, 0.0, 0.0], [-5.712, 9.894, 0.0], [0.0, 0.0, 24.803]], "sites_fractional": [["W", 0.1428, 0.6511, 0.0665], ["Se", 0.8066, 0.3157, 0.0005], ["Se", 0.8089, 0.318, 0.134], ["W", 0.3094, 0.9852, 0.0659], ["Se", 0.9755, 0.6493, 0.9992], ["Se", 0.9758, 0.6518, 0.133], ["W", 0.1423, 0.1525, 0.0657], ["Se", 0.8082, 0.8179, 0.999], ["Se", 0.8083, 0.8163, 0.1323], ["W", 0.3096, 0.485, 0.0669], ["Se", 0.9745, 0.1517, 0.9991], ["Se", 0.9762, 0.1521, 0.1329], ["W", 0.4752, 0.818, 0.0673], ["Se", 0.143, 0.4843, 1.0], ["Se", 0.1422, 0.4847, 0.1335], ["W", 0.4758, 0.319, 0.0661], ["Se", 0.1424, 0.9849, 0.9988], ["Se", 0.1417, 0.9854, 0.1319], ["W", 0.6414, 0.6502, 0.0661], ["Se", 0.3094, 0.3194, 0.9989], ["Se", 0.3085, 0.3176, 0.1332], ["W", 0.8089, 0.9847, 0.0666], ["Se", 0.4753, 0.6517, 0.9997], ["Se", 0.4761, 0.6517, 0.134], ["W", 0.6412, 0.1512, 0.0674], ["Se", 0.3095, 0.8175, 0.9994], ["Se", 0.3081, 0.8189, 0.1336], ["W", 0.8082, 0.4836, 0.0666], ["Se", 0.4767, 0.1521, 0.9992], ["Se", 0.4743, 0.1524, 0.1332], ["W", 0.9753, 0.8174, 0.0655], ["Se", 0.6431, 0.4848, 0.999], ["Se", 0.642, 0.4846, 0.1336], ["W", 0.9752, 0.3181, 0.0665], ["Se", 0.6416, 0.9848, 0.0007], ["Se", 0.6426, 0.9846, 0.1344], ["O", 0.4385, 0.7963, 0.2658], ["O", 0.3951, 0.6783, 0.4632], ["O", 0.6279, 0.1284, 0.6094], ["O", 0.4161, 0.6597, 0.6274], ["Ta", 0.8458, 0.6206, 0.6093], ["O", 0.8924, 0.2846, 0.664], ["O", 0.5551, 0.833, 0.878], ["O", 0.3801, 0.8704, 0.6846], ["Ta", 0.4304, 0.6312, 0.2911], ["Ta", 0.6026, 0.7383, 0.6545], ["Ta", 0.3461, 0.877, 0.756], ["O", 0.6566, 0.2555, 0.7178], ["Ta", 0.0349, 0.4655, 0.6692], ["Ta", 0.0606, 0.4379, 0.3032], ["O", 0.9607, 0.5063, 0.7288], ["O", 0.6698, 0.8966, 0.6152], ["O", 0.6486, 0.2705, 0.4168], ["O", 0.7862, 0.8355, 0.6951], ["O", 0.2769, 0.0776, 0.6543], ["O", 0.2132, 0.2248, 0.7864], ["O", 0.0082, 0.2615, 0.2801], ["O", 0.4869, 0.5363, 0.6946], ["O", 0.0478, 0.3638, 0.8042], ["O", 0.4512, 0.3044, 0.7202], ["O", 0.6621, 0.0291, 0.2945], ["Ta", 0.736, 0.025, 0.3643], ["Ta", 0.9143, 0.9988, 0.5366], ["O", 0.1215, 0.0056, 0.3352], ["O", 0.393, 0.153, 0.4407], ["O", 0.0752, 0.9898, 0.7164], ["O", 0.9354, 0.36, 0.4929], ["Ta", 0.3126, 0.7798, 0.6102], ["O", 0.758, 0.0594, 0.8825], ["O", 0.0913, 0.6423, 0.3212], ["O", 0.5418, 0.6132, 0.7993], ["O", 0.9206, 0.8017, 0.7887], ["Hf", 0.0924, 0.9095, 0.6373], ["O", 0.7183, 0.687, 0.4267], ["Hf", 0.5082, 0.3454, 0.4078], ["O", 0.6329, 0.8696, 0.4013], ["Ta", 0.8411, 0.3545, 0.4257], ["Ta", 0.0455, 0.3114, 0.5325], ["O", 0.2871, 0.9128, 0.3312], ["O", 0.6548, 0.485, 0.3539], ["Hf", 0.7282, 0.3, 0.6458], ["Ta", 0.0713, 0.7887, 0.3249], ["Ta", 0.2767, 0.1498, 0.7196], ["O", 0.22, 0.1731, 0.255], ["Ta", 0.2399, 0.7166, 0.4784], ["O", 0.9582, 0.4142, 0.9031], ["O", 0.7448, 0.9017, 0.7996], ["O", 0.3513, 0.0565, 0.7661], ["O", 0.1375, 0.8772, 0.2516], ["O", 0.8899, 0.7143, 0.2937], ["Ta", 0.9557, 0.6694, 0.7567], ["O", 0.6327, 0.7067, 0.3109], ["O", 0.6625, 0.4182, 0.6073], ["Ta", 0.1076, 0.2812, 0.7526], ["O", 0.9329, 0.966, 0.2348], ["O", 0.4067, 0.2285, 0.3406], ["O", 0.6133, 0.0973, 0.4995], ["Ta", 0.5653, 0.4793, 0.757], ["O", 0.2075, 0.2654, 0.6859], ["O", 0.8828, 0.0076, 0.3452], ["O", 0.2208, 0.6566, 0.5488], ["O", 0.4397, 0.0723, 0.257], ["O", 0.9273, 0.5749, 0.8234], ["O", 0.9218, 0.8719, 0.4907], ["Ta", 0.751, 0.6671, 0.349], ["O", 0.7432, 0.5597, 0.7382], ["O", 0.1522, 0.3908, 0.3666], ["O", 0.8473, 0.519, 0.4417], ["O", 0.7843, 0.5944, 0.5313], ["O", 0.4067, 0.4419, 0.4184], ["O", 0.9041, 0.489, 0.6198], ["O", 0.4016, 0.3971, 0.5892], ["O", 0.1952, 0.4086, 0.4885], ["O", 0.2365, 0.8837, 0.5983], ["O", 0.0826, 0.7435, 0.4797], ["O", 0.5248, 0.9919, 0.789], ["Ta", 0.4682, 0.9567, 0.2996], ["O", 0.861, 0.1385, 0.5581], ["O", 0.1556, 0.5821, 0.4278], ["O", 0.2409, 0.5324, 0.2735], ["Ta", 0.8922, 0.929, 0.75], ["O", 0.9484, 0.7537, 0.3893], ["Ta", 0.9189, 0.4056, 0.8351], ["O", 0.1752, 0.4517, 0.7088], ["Ta", 0.2738, 0.4945, 0.4192], ["O", 0.6949, 0.6542, 0.6208], ["O", 0.74, 0.2577, 0.8291], ["O", 0.9548, 0.7238, 0.6767], ["Hf", 0.5684, 0.1947, 0.7847], ["O", 0.9884, 0.9879, 0.6013], ["O", 0.5324, 0.023, 0.373], ["O", 0.3612, 0.7391, 0.795], ["Hf", 0.3165, 0.4498, 0.645], ["O", 0.3904, 0.6286, 0.3617], ["O", 0.0594, 0.1559, 0.5084], ["Ta", 0.2932, 0.0898, 0.297], ["O", 0.1654, 0.644, 0.6502], ["Ta", 0.9058, 0.6998, 0.4684], ["O", 0.5552, 0.7942, 0.7208], ["O", 0.3573, 0.8987, 0.4582], ["O", 0.9451, 0.1209, 0.7462], ["O", 0.8079, 0.1649, 0.414], ["O", 0.5598, 0.3605, 0.8115], ["O", 0.1244, 0.3948, 0.6002], ["Ta", 0.4964, 0.074, 0.4419], ["O", 0.1488, 0.7822, 0.7592], ["Ta", 0.5705, 0.4726, 0.5519], ["O", 0.921, 0.3982, 0.359], ["O", 0.9606, 0.4559, 0.2446], ["O", 0.466, 0.8748, 0.5604], ["O", 0.547, 0.3799, 0.4902], ["Hf", 0.0311, 0.1003, 0.2903], ["O", 0.9871, 0.767, 0.5778], ["Ta", 0.6472, 0.015, 0.5614], ["Hf", 0.5972, 0.7459, 0.4663], ["O", 0.446, 0.487, 0.2583], ["O", 0.717, 0.9131, 0.5111], ["Ta", 0.5505, 0.7816, 0.7948], ["O", 0.5639, 0.6237, 0.5276], ["H", 0.0676, 0.8832, 0.2318], ["H", 0.9427, 0.5296, 0.2442], ["H", 0.3679, 0.4034, 0.2471], ["H", 0.8472, 0.8887, 0.2438], ["H", 0.6357, 0.9329, 0.8851], ["H", 0.742, 0.1305, 0.8683], ["H", 0.7906, 0.0321, 0.8512], ["H", 0.474, 0.8195, 0.8956]]}, "structure_after_r2scan": {"lattice_angstrom": [[11.424, 0.0, 0.0], [-5.712, 9.894, 0.0], [0.0, 0.0, 24.803]], "sites_fractional": [["W", 0.1167, 0.6614, 0.0677], ["Se", 0.7817, 0.327, 0.0004], ["Se", 0.7821, 0.3276, 0.1349], ["W", 0.2833, 0.9948, 0.0667], ["Se", 0.9497, 0.6602, 0.9998], ["Se", 0.9491, 0.6611, 0.1347], ["W", 0.1156, 0.1619, 0.0671], ["Se", 0.7824, 0.8283, 0.9994], ["Se", 0.781, 0.8261, 0.1334], ["W", 0.2831, 0.4947, 0.0679], ["Se", 0.9495, 0.1626, 0.9998], ["Se", 0.9496, 0.1621, 0.1348], ["W", 0.4491, 0.8279, 0.0679], ["Se", 0.1177, 0.4953, 0.0008], ["Se", 0.1167, 0.4948, 0.135], ["W", 0.4493, 0.3282, 0.0669], ["Se", 0.1157, 0.9948, 0.9996], ["Se", 0.1164, 0.9947, 0.1332], ["W", 0.6155, 0.6604, 0.0667], ["Se", 0.2824, 0.3287, 0.9998], ["Se", 0.2827, 0.3275, 0.1347], ["W", 0.7833, 0.9952, 0.0673], ["Se", 0.4481, 0.6608, 0.0003], ["Se", 0.4502, 0.6614, 0.1351], ["W", 0.6153, 0.1616, 0.0677], ["Se", 0.283, 0.8273, 0.9999], ["Se", 0.2831, 0.829, 0.135], ["W", 0.7824, 0.4941, 0.0672], ["Se", 0.4499, 0.1617, 0.9995], ["Se", 0.4483, 0.162, 0.1343], ["W", 0.9487, 0.8271, 0.0667], ["Se", 0.6164, 0.4942, 0.9994], ["Se", 0.6158, 0.4943, 0.1344], ["W", 0.9495, 0.3285, 0.0675], ["Se", 0.6154, 0.995, 0.0009], ["Se", 0.6164, 0.995, 0.1351], ["O", 0.4379, 0.7918, 0.2642], ["O", 0.4034, 0.6757, 0.4638], ["O", 0.6378, 0.1252, 0.6087], ["O", 0.4234, 0.6567, 0.6275], ["Ta", 0.8557, 0.6182, 0.6092], ["O", 0.9013, 0.2814, 0.6632], ["O", 0.5661, 0.8284, 0.8779], ["O", 0.3904, 0.8674, 0.6839], ["Ta", 0.4297, 0.627, 0.2897], ["Ta", 0.6107, 0.7352, 0.6546], ["Ta", 0.3547, 0.8738, 0.7551], ["O", 0.664, 0.2516, 0.7168], ["Ta", 0.0441, 0.4633, 0.6695], ["Ta", 0.0611, 0.4316, 0.3026], ["O", 0.9689, 0.5025, 0.729], ["O", 0.6756, 0.892, 0.6145], ["O", 0.6552, 0.2709, 0.4165], ["O", 0.7956, 0.8342, 0.6946], ["O", 0.2852, 0.0781, 0.6523], ["O", 0.2242, 0.2225, 0.7853], ["O", 0.0035, 0.2507, 0.2852], ["O", 0.4965, 0.5344, 0.694], ["O", 0.06, 0.3608, 0.8049], ["O", 0.4592, 0.3039, 0.7175], ["O", 0.6643, 0.021, 0.2939], ["Ta", 0.7391, 0.0194, 0.3632], ["Ta", 0.9246, 0.998, 0.5373], ["O", 0.1269, 0.0039, 0.3363], ["O", 0.4008, 0.1531, 0.4406], ["O", 0.0854, 0.9868, 0.7158], ["O", 0.94, 0.3553, 0.4932], ["Ta", 0.322, 0.7769, 0.6101], ["O", 0.7683, 0.0528, 0.8844], ["O", 0.0978, 0.6408, 0.3205], ["O", 0.5494, 0.609, 0.7987], ["O", 0.9307, 0.8007, 0.7885], ["Hf", 0.1006, 0.907, 0.6375], ["O", 0.7275, 0.6901, 0.4267], ["Hf", 0.5144, 0.3447, 0.406], ["O", 0.6329, 0.8708, 0.404], ["Ta", 0.8472, 0.3531, 0.4259], ["Ta", 0.054, 0.3106, 0.5324], ["O", 0.292, 0.9109, 0.3317], ["O", 0.6642, 0.4864, 0.3544], ["Hf", 0.7373, 0.2963, 0.6451], ["Ta", 0.0774, 0.7866, 0.3243], ["Ta", 0.2867, 0.148, 0.7183], ["O", 0.2196, 0.1698, 0.2558], ["Ta", 0.2516, 0.7173, 0.4789], ["O", 0.9579, 0.403, 0.9025], ["O", 0.7531, 0.8988, 0.7985], ["O", 0.3623, 0.0546, 0.7642], ["O", 0.145, 0.8795, 0.252], ["O", 0.8952, 0.7136, 0.2942], ["Ta", 0.964, 0.6669, 0.7574], ["O", 0.6329, 0.7035, 0.3124], ["O", 0.6726, 0.4153, 0.6058], ["Ta", 0.1173, 0.2787, 0.7526], ["O", 0.9354, 0.9624, 0.2345], ["O", 0.4106, 0.2279, 0.3403], ["O", 0.6222, 0.0943, 0.4982], ["Ta", 0.5739, 0.4757, 0.7566], ["O", 0.2149, 0.2624, 0.6852], ["O", 0.8795, 0.9892, 0.3457], ["O", 0.2283, 0.6533, 0.5488], ["O", 0.4418, 0.0705, 0.2564], ["O", 0.9376, 0.5729, 0.8233], ["O", 0.9328, 0.872, 0.4915], ["Ta", 0.7564, 0.6689, 0.3484], ["O", 0.7526, 0.5564, 0.7387], ["O", 0.1569, 0.3916, 0.3671], ["O", 0.8549, 0.5179, 0.4431], ["O", 0.7937, 0.5958, 0.5314], ["O", 0.4162, 0.4448, 0.417], ["O", 0.913, 0.4857, 0.6195], ["O", 0.4113, 0.3952, 0.5888], ["O", 0.2011, 0.4077, 0.4877], ["O", 0.2464, 0.8814, 0.5989], ["O", 0.0911, 0.7413, 0.4807], ["O", 0.5345, 0.9869, 0.7877], ["Ta", 0.4703, 0.9534, 0.2978], ["O", 0.8682, 0.1357, 0.558], ["O", 0.1643, 0.5841, 0.4281], ["O", 0.2404, 0.5231, 0.2726], ["Ta", 0.9007, 0.9272, 0.7499], ["O", 0.9581, 0.7535, 0.3899], ["Ta", 0.9283, 0.4016, 0.8344], ["O", 0.184, 0.4495, 0.7087], ["Ta", 0.2813, 0.4954, 0.4182], ["O", 0.7044, 0.6504, 0.6217], ["O", 0.7508, 0.2524, 0.827], ["O", 0.9624, 0.7196, 0.6769], ["Hf", 0.58, 0.1888, 0.7844], ["O", 0.9972, 0.9862, 0.6021], ["O", 0.5375, 0.025, 0.3709], ["O", 0.3704, 0.7354, 0.7936], ["Hf", 0.3257, 0.4465, 0.6445], ["O", 0.3908, 0.6302, 0.3604], ["O", 0.0693, 0.1559, 0.5096], ["Ta", 0.2963, 0.0885, 0.2962], ["O", 0.1736, 0.6411, 0.6497], ["Ta", 0.9166, 0.7005, 0.4677], ["O", 0.5652, 0.7912, 0.7207], ["O", 0.3664, 0.8987, 0.4575], ["O", 0.9546, 0.1186, 0.7456], ["O", 0.8159, 0.165, 0.4102], ["O", 0.5648, 0.3527, 0.8092], ["O", 0.1342, 0.3939, 0.6001], ["Ta", 0.504, 0.074, 0.4403], ["O", 0.1577, 0.7795, 0.7583], ["Ta", 0.5809, 0.4727, 0.5513], ["O", 0.9273, 0.4016, 0.3597], ["O", 0.9574, 0.4462, 0.246], ["O", 0.4733, 0.8704, 0.5588], ["O", 0.5557, 0.3821, 0.4891], ["Hf", 0.0299, 0.0906, 0.2911], ["O", 0.9979, 0.7653, 0.5782], ["Ta", 0.6549, 0.0121, 0.5596], ["Hf", 0.6055, 0.7442, 0.4667], ["O", 0.4489, 0.4826, 0.2603], ["O", 0.7274, 0.9114, 0.5109], ["Ta", 0.5581, 0.7774, 0.7952], ["O", 0.5733, 0.6248, 0.5292], ["H", 0.0787, 0.8839, 0.2289], ["H", 0.9352, 0.5164, 0.2405], ["H", 0.3734, 0.3996, 0.2468], ["H", 0.8481, 0.882, 0.2381], ["H", 0.6464, 0.927, 0.8874], ["H", 0.7536, 0.1266, 0.8731], ["H", 0.7984, 0.0288, 0.8515], ["H", 0.4888, 0.8022, 0.9011]]}, "definitions": "The barrier for holes is the channel's valence edge less the insulator's, and that for electrons is the insulator's conduction edge less the channel's. By our own rule, the glass's valence edge passes over one filled level for every 20 anions, which in oxides usually puts it 0.2 to 0.7 eV under the highest, and with nitrogen can put it further. Its conduction edge passes over up to as many empty levels that are spread over fewer than ten atoms.", "run_times": ["r²SCAN and HSE06 on the channel in our DFT code, 2 runs (3 to 12 atoms): 24 to 45 s each on 16 vCPUs (AMD EPYC, Intel Xeon).", "melt, quench and vibrations of the glass with PET-MAD, 6 runs (102 atoms): 1,448 to 2,273 s each on 4 vCPUs (AMD EPYC).", "r²SCAN relaxation of the glass in our DFT code, 6 runs (102 atoms): 154 to 651 s each on 16 vCPUs (AMD EPYC, Intel Xeon).", "levels of the glass in our DFT code, once with HSE06 and twice with dielectric-dependent PBE0, 6 runs (102 atoms): 283 to 591 s each on 16 vCPUs (AMD EPYC, Intel Xeon).", "melt and quench of the film with PET-MAD, 16 runs (131 atoms): 1,069 to 2,166 s each on 4 vCPUs (AMD EPYC, Intel Xeon).", "relaxation of the sheet on the film with PET-MAD and D3, 16 runs (167 atoms): 312 to 773 s each on 4 vCPUs (AMD EPYC, Intel Xeon).", "r²SCAN+rVV10 relaxation of the stack in our DFT code, 16 runs (167 atoms): 87 to 355 s each on 16 vCPUs (AMD EPYC, Intel Xeon)."]}